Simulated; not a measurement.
{"material": "amorphous Si₃₄Ge₂₇Te₃₉", "family": "selector and phase-change alloys", "design": {"base": "Te", "second": "Ge", "second_percent": 27, "third": "Si", "third_percent": 34, "fourth": null, "fourth_percent": 0}, "nominal_atomic_percent": {"Ge": 27.0, "Si": 34.0, "Te": 39.0}, "method": "One cell of this glass, which learned potentials quenched from the melt and DFT then relaxed. One cell's values scatter about the glass's. The melts were cooled under a load, which was chosen to bring six trial glasses near their measured densities. So fast a quench leaves more disorder than a real glass has, and the composition may really crystallise or unmix. VASP then calculated the cells in r²SCAN+rVV10 at one k-point, without spin. A cell counts as relaxed if no force is over 0.15 eV/Å. A learned potential proposes how the ions follow a strain or a field, and directions in which it slides are pinned. That can leave one cell's modulus a fifth too high. The moduli are Voigt's averages, an upper bound. Neighbours are counted within 0.4 Å of the sum of their covalent radii but not across four-membered rings, and their means are over the atoms. The mean bond length averages each kind of bond's median. The formation energy is from the elements' crystals and molecules, whose runs had their own cutoff and k-meshes, with no correction. The electrons' responses are plain r²SCAN's. The spectrum is of independent electrons on a finer mesh, with the empty bands raised by HSE06's shift. Tauc's line is fitted where α is 100,000 to 400,000 per cm. The index is at 1550 nm, from that spectrum alone. The index leaves out the defects' absorption, below the Tauc gap or under 0.25 eV in r²SCAN. A nearly gapless cell's index can be a fifth from the others'.", "check_against_measurements": {"summary": "Against measurements on chalcogenide films and glasses, this method's mean error, and its root-mean-square error in a change, were: density 3% low and 4% (32 cases, and 1 with no value); Young's modulus 14% low and 20% (32 cases); index 7% high and 11% (18 cases); dielectric constant κ 4% high and 24% (8 cases, and 2 with no value); Tauc gap 22% low and 29% (27 cases). Over amorphous materials of all sorts, they were 1% high and 2% for 50 bond lengths, and 1% high and 13% for 53 coordination numbers. Between like materials the Tauc gap did no better than predicting no change. There were too few cases to judge dielectric constant κ. No formation energy or thermal conductivity was compared.", "properties": {"density": {"bar": "met", "least_change_taken_as_resolved": "10%"}, "Young's modulus": {"bar": "missed, with an error in a change of 20%, against a bar of 13% and 44% for predicting no change", "least_change_taken_as_resolved": "22%"}, "refractive index": {"bar": "missed, with an error in a change of 11%, against a bar of 3.5% and 22% for predicting no change", "least_change_taken_as_resolved": "13%"}, "mean bond length": {"bar": "missed, with an error in a change of 2.7% among films, against a bar of 2% and 22% for predicting no change", "least_change_taken_as_resolved": "4%"}, "mean coordination number": {"bar": "missed, with an error in a change of 13% (15% among films), against a bar of 10% and 69% for predicting no change", "least_change_taken_as_resolved": "17%"}}, "failed": {"Tauc gap, between like materials": "an error in a change of 29%, against a bar of 9% and 24% for predicting no change"}}, "atoms_in_the_cell": {"Ge": 27, "Si": 34, "Te": 39}, "density_g_per_cm3": 4.476, "youngs_modulus_gpa": 40.597, "mean_coordination": 3.26, "mean_bond_length_angstrom": 2.518, "formation_energy_ev_per_atom": 0.082, "bulk_modulus_gpa": 26.93, "shear_modulus_gpa": 16.255, "failures": [], "structure_from_the_learned_potential": {"cubic_cell_side_angstrom": 14.373, "positions_angstrom": {"Ge": [[10.791, 3.748, 0.205], [10.732, 8.203, 5.842], [5.589, 4.645, 8.917], [1.731, 7.763, 1.328], [10.024, 7.96, 0.039], [7.563, 11.95, 0.295], [1.776, 6.87, 6.482], [12.59, 7.811, 14.229], [7.549, 13.152, 12.533], [1.509, 3.319, 5.08], [9.952, 1.385, 9.172], [3.335, 9.512, 11.115], [5.628, 0.977, 1.468], [12.799, 9.429, 5.247], [13.842, 4.422, 14.362], [10.575, 9.52, 1.952], [9.159, 5.156, 9.337], [3.496, 2.579, 6.351], [9.248, 9.056, 4.035], [13.696, 0.948, 2.252], [8.417, 2.997, 14.091], [7.352, 1.231, 12.624], [3.499, 0.575, 2.72], [7.236, 9.911, 7.437], [11.555, 2.64, 12.435], [13.951, 13.316, 0.814], [11.985, 12.838, 13.824]], "Si": [[12.945, 11.505, 10.06], [12.834, 9.562, 2.844], [7.734, 1.915, 10.311], [12.575, 11.07, 12.339], [10.621, 8.834, 8.174], [2.836, 11.739, 14.343], [14.213, 9.577, 9.562], [8.86, 4.679, 7.02], [1.642, 5.647, 4.419], [3.177, 12.575, 2.171], [6.669, 13.256, 2.147], [14.302, 11.205, 2.024], [1.993, 5.088, 10.003], [6.543, 5.197, 6.766], [9.428, 12.417, 11.254], [3.431, 9.835, 8.612], [7.335, 4.209, 10.516], [12.545, 11.528, 6.46], [1.255, 10.243, 7.841], [1.503, 11.791, 3.607], [11.228, 11.122, 8.439], [13.722, 0.312, 4.575], [13.791, 7.582, 1.961], [4.316, 2.653, 8.67], [14.084, 9.477, 13.207], [0.912, 6.391, 11.672], [0.308, 12.273, 7.23], [4.473, 10.884, 12.858], [3.991, 6.243, 9.529], [1.026, 8.731, 11.399], [1.153, 13.363, 5.315], [1.29, 10.052, 0.483], [0.627, 8.893, 6.064], [3.725, 7.662, 7.709]], "Te": [[5.96, 0.783, 8.814], [0.641, 4.996, 7.874], [4.912, 7.477, 11.502], [5.474, 12.421, 11.182], [13.631, 5.631, 3.543], [9.301, 2.242, 6.659], [9.057, 12.454, 8.734], [12.829, 5.972, 12.32], [8.721, 7.751, 9.498], [9.926, 6.022, 1.968], [11.226, 1.798, 1.954], [1.594, 2.42, 2.343], [12.731, 7.652, 8.869], [6.28, 9.68, 14.216], [3.418, 6.253, 2.76], [14.229, 13.583, 9.331], [10.237, 10.111, 11.973], [4.837, 1.424, 13.42], [4.987, 11.381, 7.419], [11.616, 13.342, 4.95], [7.391, 2.794, 2.134], [13.589, 2.407, 5.926], [2.374, 9.519, 4.291], [5.371, 3.77, 4.973], [10.856, 5.596, 5.794], [7.652, 7.172, 3.199], [5.168, 11.633, 3.338], [8.152, 14.151, 3.885], [7.257, 5.066, 12.896], [2.039, 5.737, 13.847], [5.798, 7.636, 6.181], [3.592, 0.039, 5.436], [11.324, 3.691, 9.889], [2.526, 2.641, 10.455], [8.313, 11.228, 5.219], [14.118, 2.334, 12.674], [11.161, 14.285, 11.741], [10.112, 12.11, 1.25], [1.345, 13.469, 13.247]]}}, "structure_relaxed_by_dft": {"cubic_cell_side_angstrom": 14.306, "positions_angstrom": {"Ge": [[10.819, 3.618, 0.23], [10.603, 8.225, 5.743], [5.607, 4.603, 8.961], [1.711, 7.746, 1.314], [9.974, 7.905, 14.273], [7.515, 11.949, 0.26], [1.694, 6.773, 6.465], [12.538, 7.769, 14.133], [7.538, 13.081, 12.4], [1.556, 3.193, 4.947], [9.859, 1.386, 9.237], [3.288, 9.458, 11.063], [5.456, 1.02, 1.395], [12.718, 9.383, 5.188], [13.667, 4.459, 0.07], [10.553, 9.522, 1.815], [9.413, 5.52, 9.534], [3.48, 2.456, 6.383], [9.206, 9.135, 3.885], [13.689, 0.928, 2.261], [8.445, 2.933, 14.007], [7.415, 1.226, 12.494], [3.616, 0.682, 3.052], [7.164, 9.406, 6.937], [11.637, 2.446, 12.45], [13.859, 13.253, 0.767], [11.885, 12.836, 13.679]], "Si": [[12.868, 11.438, 9.981], [12.783, 9.566, 2.792], [7.713, 2.014, 10.236], [12.514, 11.016, 12.268], [10.435, 8.927, 8.06], [2.874, 11.715, 14.306], [14.064, 9.458, 9.459], [8.903, 4.779, 7.254], [1.652, 5.551, 4.41], [3.206, 12.742, 2.125], [6.584, 13.276, 2.072], [14.269, 11.208, 2.042], [1.937, 5.033, 9.998], [6.553, 5.0, 6.791], [9.379, 12.288, 11.1], [3.384, 9.735, 8.564], [7.487, 4.342, 10.444], [12.449, 11.488, 6.375], [1.21, 10.153, 7.766], [1.581, 11.837, 3.57], [11.158, 11.144, 8.335], [13.718, 0.317, 4.594], [13.719, 7.54, 1.957], [4.244, 2.684, 8.708], [14.037, 9.449, 13.154], [0.886, 6.353, 11.656], [0.256, 12.165, 7.149], [4.438, 10.838, 12.784], [3.957, 6.16, 9.538], [0.98, 8.68, 11.317], [1.195, 13.311, 5.354], [1.313, 10.043, 0.494], [0.634, 8.842, 5.945], [3.629, 7.536, 7.705]], "Te": [[5.953, 0.837, 8.809], [0.486, 5.003, 7.946], [4.924, 7.462, 11.44], [5.405, 12.39, 11.1], [13.557, 5.61, 3.553], [9.337, 2.314, 6.754], [8.992, 12.484, 8.609], [12.724, 5.933, 12.198], [8.252, 8.205, 9.159], [10.02, 6.091, 2.009], [11.19, 1.742, 2.094], [1.597, 2.439, 2.285], [12.455, 7.586, 8.782], [6.272, 9.63, 14.124], [3.414, 6.241, 2.745], [14.196, 13.494, 9.245], [10.203, 9.979, 11.823], [4.92, 1.468, 13.23], [5.161, 11.084, 7.439], [11.561, 13.348, 4.928], [7.368, 2.748, 2.076], [13.535, 2.445, 5.896], [2.398, 9.512, 4.209], [5.506, 3.45, 5.015], [10.688, 5.612, 5.682], [7.655, 7.167, 3.078], [5.134, 11.687, 3.352], [8.25, 14.046, 3.746], [7.226, 5.005, 12.893], [2.027, 5.712, 13.812], [5.578, 7.328, 6.027], [3.312, 14.138, 6.484], [11.403, 3.439, 10.014], [2.397, 2.578, 10.455], [8.232, 11.344, 5.048], [14.199, 2.265, 12.927], [11.117, 14.198, 11.486], [10.077, 12.102, 1.205], [1.327, 13.324, 13.121]]}}, "run_times": ["melt and quench on a learned NEP in LAMMPS, and an anneal on PET-MAD-S 1.6, 6 runs (100 atoms): 1,394 to 1,851 s each on 4 vCPUs (AMD EPYC).", "r²SCAN+rVV10 relaxation in VASP, 6 runs (100 atoms): 436 to 1,188 s each on 16 vCPUs (AMD EPYC).", "r²SCAN response to a field in VASP, 3 runs (100 atoms): 1,317 to 2,815 s each on 16 vCPUs (AMD EPYC).", "r²SCAN+rVV10 force constants in VASP, 3 runs (100 atoms): 458 to 787 s each on 16 vCPUs (AMD EPYC, Intel Xeon).", "r²SCAN+rVV10 elastic constants in VASP, 6 runs (100 atoms): 558 to 1,125 s each on 16 vCPUs (AMD EPYC, Intel Xeon).", "HSE06 levels in VASP, 4 runs (100 atoms): 148 to 250 s each on 16 vCPUs (AMD EPYC, Intel Xeon).", "r²SCAN optical spectrum in VASP, 4 runs (100 atoms): 402 to 775 s each on 16 vCPUs (AMD EPYC, Intel Xeon).", "r²SCAN response to a field in VASP, with no result: 106 s on 16 vCPUs (AMD EPYC)."]}